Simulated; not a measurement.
{"film": "amorphous Al₂SiO₅", "guest": "K", "method": "Plane-wave PAW DFT in our DFT code, at Γ, in fixed periodic cells with one added atom of the guest. Many starts were proposed by a learned potential, and r²SCAN found every structure here, with a cutoff of 330 eV, coarse grids and a held total spin. Energies are single points at those structures, with a free spin and the program's search for lower electronic states, in r²SCAN, r²SCAN+rVV10 and PBEsol at 570 eV, and in HSE06 and DD-PBE0 at 510 eV. (The cutoffs are smooth, and the program's warnings quote their upper ends, 10% higher.) Another method may prefer another site, spin or path than r²SCAN's. DD-PBE0 is PBE0 with 1/ε∞ of exact exchange, here 0.39. A full shell with a wide gap was tested for a magnetic state only in r²SCAN. There is no spin–orbit coupling, and no thermal or zero-point term. A cell's highest filled and lowest empty Kohn–Sham levels are given where they lie at the guest, shifted for its images, which can put them outside the gap.", "cells": "The film is modelled by 6 periodic cells, with no surface, which were chosen from 8 for a low energy, a wide gap and few dangling bonds. First the learned potential PET-MAD-S 1.6 quenched them from the melt at a median rate of about 70 K/ps, with springs to keep hot anions from pairing. r²SCAN, in an earlier build of our DFT code, then aged each by keeping whichever of over 100 local disturbances lowered it, and r²SCAN+rVV10 relaxed it to zero stress. This record uses 2 of them.", "check_against_measurements": "We found no measured energy of solution or charge level to check these against. Ten ions' bonds in silica, two silicate glasses and As₂Se₃ were a mean of 3.7% from those in X-ray absorption, and mostly too long, which missed our mark of 3%. The measured ions have compensating charges nearby, which these lack, and six are in a glass of another composition.", "known_errors": "Cells scatter by a median 0.14 eV, and in 10 trials another seed's first search moved the stablest energy by a mean of 0.15 eV (each about 6% of a typical one), and at worst by 0.65 eV. In cells four times as large, 9 energies at charge +1 moved by a mean of 0.02 eV (about 1%), 16 at +2 by 0.10 eV (2%), and 10 at higher charges by 0.25 eV (5%), and at worst by 0.53 eV. About a tenth of charged sites have a potential that is centred away from the guest, and can be further off. VASP's r²SCAN, at the same structures, differed from 21 energies of solution by a mean of 0.04 eV (1.5%). A search twice as hard found a site over 0.1 eV lower for 16 of 81 charges, and ended that much higher for 3. Real films have rarer and deeper sites, and other defects, than a few small cells do, and their density may differ.", "film_alone": {"atoms_in_a_cell": {"Al": 28, "O": 70, "Si": 14}, "density_g_per_cm3": 2.85, "r²SCAN_permittivity_at_Γ_as_a_median_of_three_cells": {"static": 6.53, "optical": 2.55}, "gap_at_Γ_eV": {"r²SCAN": 4.64, "r²SCAN+rVV10": 4.55, "PBEsol": 3.92, "HSE06": 5.75, "DD-PBE0": 7.94}}, "definitions": "An energy of solution is that of moving one atom from its own crystal (bcc K, relaxed in each semilocal method on a dense mesh), or from the vacuum, to the lowest site found in a cell. Any electrons go to or from the middle of that method's gap. A real contact sets another Fermi level, and each eV higher adds the charge × 1 eV, so a negative energy needn't mean that the metal dissolves. A charge is the whole cell's, and needn't be the guest's oxidation state. Its images are corrected by Kumagai and Oba's scheme. Charges from 0 to +1 were tried. A learned potential relaxed over 100 starts in a cell, in its voids and its bonds, and at each charge r²SCAN relaxed the lowest few and some others. The guest replaces no atom, so a slow reaction with the film could end lower. A charge has values only if r²SCAN leaves no loose electron, hole or spin in the film in at least half of the cells, though the film's own bonds may take up or give a pair of electrons. A level under 0 or over the gap lies in a band. Two of the film's atoms count as bonded up to 0.33 Å over their covalent radii's sum, unless both are Si, Ge, B or P and they share two or more N, O or C neighbours. A bond is listed as broken or made only if their distance also changes by over 0.5 Å, and a metal's contacts with metals, Si or Ge aren't listed.", "stablest_charge_at_mid-gap": {"r²SCAN": "+1", "r²SCAN+rVV10": "+1", "PBEsol": "+1", "HSE06": "+1", "DD-PBE0": "+1"}, "its_mean_energy_of_solution_eV": {"from_its_crystal": {"r²SCAN": -2.41, "r²SCAN+rVV10": -2.66, "PBEsol": -2.26}, "from_the_free_atom": {"r²SCAN": -3.25, "r²SCAN+rVV10": -3.58, "PBEsol": -3.19, "HSE06": -3.22, "DD-PBE0": -3.57}}, "references'_moments_μB": {"the_free_atom": 1.0}, "methods_agree_on": {"the_sign_from_its_crystal": true, "the_sign_from_the_free_atom": true}, "by_charge": {"+1": {"mean_from_its_crystal_eV": {"r²SCAN": -2.41, "r²SCAN+rVV10": -2.66, "PBEsol": -2.26}, "mean_from_the_free_atom_eV": {"r²SCAN": -3.25, "r²SCAN+rVV10": -3.58, "PBEsol": -3.19, "HSE06": -3.22, "DD-PBE0": -3.57}, "r²SCAN_lowest_sites": {"cell 1": {"from_its_crystal_eV": -2.27, "charge_correction_in_that_eV": 0.35, "film's_bonds_changed": "none", "neighbours_Å": "O 2.47, O 2.57, O 2.57, O 2.66, O 2.66, O 2.86, O 3.02", "guest's_Bader_charge_e": 0.86, "cell's_moment_μB": 0, "atoms_within_3.6_Å_of_the_guest_xyz": "O 0.50 -1.94 -1.45; O 0.27 -0.92 2.38; O -0.79 2.44 0.09; O -2.20 0.11 1.48; O 2.40 0.97 -0.62; O -1.68 -0.74 -2.19; O 2.25 0.62 1.91; Si -0.43 -1.60 -2.73; Si 1.19 0.29 3.07; Si 2.78 1.65 0.78; Al -2.79 -1.52 1.31; Si 0.53 3.46 0.11; Si -1.85 2.82 -1.10; O 1.76 2.93 0.98"}, "cell 2": {"from_its_crystal_eV": -2.55, "charge_correction_in_that_eV": 0.29, "film's_bonds_changed": {"broken": {"Al–O": 1, "Si–O": 1}, "made": {"Si–O": 1}}, "neighbours_Å": "O 2.59, O 2.64, O 2.75, O 2.77, O 2.78, O 2.86, O 2.93, O 3.07, O 3.10", "guest's_Bader_charge_e": 0.86, "cell's_moment_μB": 0, "atoms_within_3.6_Å_of_the_guest_xyz": "O -2.23 -1.01 -0.86; O -0.04 -1.60 -2.11; O 2.02 0.08 1.86; O 0.18 -1.59 2.27; O 0.87 1.51 -2.16; O 1.38 2.37 0.82; O -1.25 2.40 1.13; Si 2.60 1.29 0.97; O 2.93 0.77 -0.50; O 1.07 -2.91 -0.03; Al -1.75 -1.36 -2.51; Si 0.94 -2.77 -1.63; Si 0.04 3.29 0.77; Si -3.40 -0.14 -0.28; O -1.42 0.40 -3.10; Si 1.77 -1.23 2.70; Al 0.09 -3.20 1.40; O -3.15 1.48 -0.37; O -3.24 -0.15 1.37"}}}}, "charges_with_no_value": {"0": "In r²SCAN an electron lies in the film, away from the guest, in most or all of the cells."}, "run_times": ["the guest's starting places, by geometry alone, 2 runs: 7 to 8 s each on 4 vCPUs (Intel Xeon).", "relaxations with a learned potential, and not DFT, 8 runs (113 atoms): 7 to 25 s each on one shared H100.", "relaxations at each charge, in r²SCAN at the searches' cutoff, in our DFT code, 2 runs (113 atoms): 386 to 1,013 s each on 8 vCPUs (AMD EPYC 9755, Intel Xeon).", "single points in r²SCAN, then r²SCAN+rVV10, then PBEsol, with the search for lower states, in our DFT code, 4 runs (112 to 113 atoms): 40 to 91 s each on 8 vCPUs (AMD EPYC).", "single points in HSE06, then DD-PBE0, with the search for lower states, in our DFT code, 2 runs (112 atoms): 13 to 15 s each on one H200.", "single points in HSE06, then DD-PBE0, with the search for lower states, in our DFT code, 2 runs (113 atoms): 14 to 26 s each on one H100.", "relaxations of the film with the guest taken out, in r²SCAN at the searches' cutoff, in our DFT code, 2 runs (112 atoms): 124 to 365 s each on 4 vCPUs (AMD EPYC 9755, Intel Xeon).", "relaxations at each charge, in r²SCAN at the searches' cutoff, in our DFT code: 9 s on 4 vCPUs (Intel Xeon).", "the free atom in r²SCAN, in our DFT code (1 atoms): 40 s on 8 vCPUs (AMD EPYC).", "the free atom in r²SCAN+rVV10, in our DFT code (1 atoms): 37 s on 8 vCPUs (AMD EPYC).", "the free atom in PBEsol, in our DFT code (1 atoms): 19 s on 8 vCPUs (AMD EPYC).", "the free atom in HSE06, in our DFT code (1 atoms): 25 s on 8 vCPUs (AMD EPYC).", "the free atom in DD-PBE0, in our DFT code (1 atoms): 61 s on 8 vCPUs (AMD EPYC).", "the guest's own crystal, relaxed in r²SCAN, in our DFT code (1 atoms): 12 s on 8 vCPUs (AMD EPYC).", "the guest's own crystal, relaxed in r²SCAN+rVV10, in our DFT code (1 atoms): 15 s on 8 vCPUs (AMD EPYC).", "the guest's own crystal, relaxed in PBEsol, in our DFT code (1 atoms): 11 s on 8 vCPUs (AMD EPYC)."]}